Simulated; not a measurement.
{"formula": "Sb2S3", "space_group": "P2_1/m", "property": "surface energy and band edges", "of": {"face": "(1 0 1)", "termination": "S, with Sb at 0.09 Å beneath it as cut"}, "method": {"name": "r²SCAN+rVV10 on a slab, with HSE06 for the band edges that are marked so", "program": "dft", "known_error": "In our tests on ten faces, ionisation energies were on average 0.4 eV off in HSE06 and 0.8 in r²SCAN, and up to 1.1 and 1.7 too low (MgO), and seven faces' affinities 0.3 and 0.4 eV off on average, and up to 0.9 and 1.2; the surface energy is untested."}, "notes": ["Layers, chains or molecules can stay where the learned potential left them, with forces under the limit, so the outer atoms' moves are unsure.", "The cut breaks no bond between nearest neighbours.", "The slab is bare and stoichiometric. A learned potential (PET-OMat) chose its cut and starting positions, from which r²SCAN+rVV10 relaxed it, with its middle held. A reconstruction may have been missed.", "The values leave out spin–orbit coupling.", "The remaining notes are on the crystal's structure and ground state.", "Without spin–orbit coupling, a narrow gap in r²SCAN+rVV10 of a compound of Sb, Te, Hg or Tl can be too wide as well as too narrow."], "caution": "The crystal's structure or ground state is in some doubt; see the notes after the results.", "structure": {"cell": {"a": 7.884, "b": 3.828, "c": 8.368, "beta": 93.94}, "sites": [["Sb", "2e", 0.0416, 0.25, 0.199], ["Sb", "2e", 0.597, 0.25, 0.3232], ["S", "2e", 0.1519, 0.25, 0.6528], ["S", "2e", 0.6405, 0.25, 0.6173], ["S", "2e", 0.8145, 0.25, 0.975]], "relaxed_in": "r²SCAN+rVV10", "starting_structure": "a calculated one from the Alexandria database", "slab": {"atoms": 40, "thickness_A": 22.2, "surface_cell": {"a": 3.83, "b": 11.88, "gamma": 90.0}}}, "values": {"surface_energy_J_per_m2": 0.2, "cleavage_energy_meV_per_A2": 24.4, "ionisation_energy_eV": 5.21, "electron_affinity_eV": 4.14, "ionisation_energy_hse06_eV": 5.39, "electron_affinity_hse06_eV": 3.94, "gap_at_face_eV": 1.07, "tensile_surface_stress_averaged_over_directions_N_per_m": 0.0, "outer_atoms_move_out_from_slab_middle_A": {"S": 0.07}}, "ground_state": {"method": "r²SCAN+rVV10", "program": "dft", "energy_above_hull_meV_per_atom": 56, "magnetic_order": "none"}, "notes_on_the_results": {"notes": ["The remaining notes are on the crystal's structure and ground state.", "The crystal lies 56 meV per atom above another structure of this formula, one from the Materials Project in space group Pnma, whose strongest bonds, judged by their lengths, form chains."]}, "run_times": {"this_property": ["The learned potential PET-OMat, first guess at the structure, which DFT may not use (10 atoms): 9 s on 4 vCPUs (Intel Xeon).", "The learned potential PET-OMat, screening and relaxations of candidate slabs, 3 runs (at most 128 atoms): from 57 s (1 face) to 4.0 min (13 faces) on 16 vCPUs (AMD EPYC), summing to 6.1 min.", "r²SCAN+rVV10 relaxation in a fixed cell, 8 runs (cell with vacuum): from 26 s (30 atoms, 10 k-points, 7 steps) to 64 s (70 atoms, 4 k-points, 9 steps) on 16 vCPUs (AMD EPYC), summing to 5.3 min.", "r²SCAN+rVV10 single point, 12 runs (cell with vacuum): from 11 s (30 atoms, 12 k-points) to 39 s (70 atoms, 6 k-points) on 16 vCPUs, summing to 4.3 min.", "r²SCAN+rVV10 single point, 3 runs (10 atoms): from 7 s (60 k-points) to 10 s (63 k-points) on 4 vCPUs (AMD EPYC), summing to 27 s.", "r²SCAN+rVV10 single point with band energies, 4 runs (cell with vacuum): from 31 s (40 atoms, 12 k-points, bands at 21 k-points) to 68 s (70 atoms, 6 k-points, bands at 14 k-points) on 16 vCPUs (AMD EPYC), summing to 3.4 min.", "r²SCAN+rVV10 single point with band energies, 2 runs (10 atoms, bands at 1 k-point): 7 s (36 k-points) and 9 s (72 k-points) on 4 vCPUs (AMD EPYC).", "HSE06 single point with band energies (10 atoms, 72 k-points, bands at 7 k-points): 25 s on 16 vCPUs (AMD EPYC).", "HSE06 single point, 4 runs (cell with vacuum): from 5.9 min (30 atoms, 8 k-points) to 89 min (50 atoms, 4 k-points) on 16 vCPUs (AMD EPYC), summing to 2.3 h.", "Together these used 41 vCPU-hours.", "These runs were for 4 cuts of its faces together."]}}